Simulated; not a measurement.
{"material": "amorphous SiO₂/largely crystalline HfO₂ with an oxide layer of 75% B and 25% La", "family": "dipole layers between amorphous silica and largely crystalline hafnia", "design": {"dopant": "B", "codopant": "La", "share": 25}, "added_cations_1e14_per_cm2": {"B": 5.44, "La": 1.81}, "method": "Learned potentials made this structure. NEP89 quenched the two films, and PET-MAD relaxed them, and then, with every mass set to 25 u, melted the middle of the stack at 5000 K, held it at 3200 K for 4.5 ps, cooled it to 1400 K in 9 ps and then to 100 K, and relaxed it. r²SCAN at 500 eV (PAW, Γ point, dipole correction) then relaxed it for up to 12 steps, towards 0.12 eV/Å. Atoms tagged 0 stayed where the potentials put them, and those tagged 2 moved as one body. The undoped stacks' and crystalline oxides' values were calculated beforehand in the DFT code, with the same PAW files. A threshold shift is the vacuum step of a blank, which is the same stack with a layer of HfO₂, less this stack's.", "check_against_measurements": "This method missed its check: for six elements, differences between mean shifts were 0.32 V off, where 0.25 was allowed and predicting no change gives 0.44. That supports a large change's direction, and not its size. The other quantities are unchecked.", "limits": "There is no silicon channel, gate metal or fixed charge, and the layer was put at the interface by hand. The potentials have no explicit long-range electrostatics. PET-MAD's energies favour large dipoles more than r²SCAN's do, so it probably exaggerates differences between layers. The slab's free faces can set its gap. The melt's height is fixed by an assumed volume for each oxide, which the added thickness mostly repeats.", "note": "This is one small glass. Its step scatters from glass to glass by 0.6 to 1.2 V, depending on the layer, so only the mean of many is a prediction. A state's shares are as the DFT code divides it among the atoms, and another division would give other shares.", "zero_of_the_shifts": "The blank only adds HfO₂ to HfO₂, which should shift nothing, yet its vacuum step lies 0.26 ± 0.05 V from that of the stack with no layer, for an unknown cause. So the zero of these shifts is unsure by about that much, and those from the blank were mostly more negative than the measured ones.", "threshold_shift_of_all_cells_V": {"mean": -0.348, "standard_error": 0.078, "cells": 126, "mean_from_the_stack_with_no_layer": -0.085}, "r2SCAN": {"vacuum_step_hafnia_less_silica_eV": -2.205, "slab_gap_eV": 3.691, "highest_filled_state_shares": {"O": 0.95, "Si": 0.0, "Hf": 0.03, "B": 0.03, "La": 0.0}, "lowest_empty_state_shares": {"O": 0.4, "Si": 0.0, "Hf": 0.6, "B": 0.0, "La": 0.0}, "threshold_shift_V": 1.229, "largest_force_left_eV_per_angstrom": 0.501, "dopants": {"B": {"effective_coordination_number": 2.8, "oxygen_bond_angstrom": 1.355, "share_of_its_oxygens_on_Si": 0.06, "share_of_its_oxygens_on_Hf": 0.81}, "La": {"effective_coordination_number": 5.63, "oxygen_bond_angstrom": 2.46, "share_of_its_oxygens_on_Si": 0.36, "share_of_its_oxygens_on_Hf": 0.64}}, "Si_O_Si_bridges": 45, "oxygens_on_one_Si": 6, "O_O_bonds": 0}, "structure_from_the_learned_potentials": {"cell_angstrom": [10.5, 10.5, 29.0], "elements": "O O O O O O Si O Si Si Si O O O O O Si Si Si O O O O O O Si Si Si O O O Si O O O O Si O O O O Si O O O O Si Si O O Si Si O O Si O O O O O Si Si Si Si O O O Si O O O Si O O Hf O O Hf O Hf O O O Hf O Hf O O O O Hf O Hf Hf Hf Hf O O O O O O Hf O O O Hf O Hf O O O O Hf O O Hf Hf O O O Hf O O Hf O Hf O O O Hf Hf O O O Hf Hf O O O O Hf O O O O O O B O O B O O La O La O B O B B O B", "tags": "10111001101101000101001001100010000101111001000010001111001111100101010121112212222122111221211121121122211112112222121221122112211122122111222111111111111111111111", "positions_angstrom": [[7.929, 2.736, 9.832], [5.072, 6.774, 6.575], [4.442, 7.036, 10.01], [8.342, 4.653, 11.861], [9.364, 7.452, 11.109], [7.881, 7.636, 6.238], [1.552, 8.604, 6.58], [6.011, 8.7, 11.008], [3.297, 5.852, 9.807], [4.148, 9.952, 6.413], [8.236, 0.324, 11.821], [2.829, 6.612, 13.85], [2.979, 3.093, 6.482], [3.82, 2.452, 12.255], [3.766, 5.393, 8.305], [9.77, 1.144, 8.67], [4.413, 2.364, 6.714], [5.802, 9.269, 12.529], [8.202, 1.289, 9.074], [3.69, 4.688, 10.879], [1.189, 4.68, 8.064], [5.832, 3.13, 6.406], [2.05, 0.594, 12.501], [2.469, 7.542, 7.445], [9.342, 5.638, 5.517], [1.208, 7.077, 13.67], [3.543, 0.9, 11.949], [9.357, 4.074, 5.964], [6.7, 7.83, 8.43], [0.802, 9.751, 7.444], [1.66, 6.233, 9.838], [0.252, 5.694, 8.925], [4.373, 0.968, 5.866], [9.897, 6.681, 7.925], [2.63, 5.498, 5.982], [7.088, 6.345, 10.437], [3.447, 0.871, 8.867], [8.263, 1.924, 12.201], [0.496, 9.596, 9.979], [6.068, 3.472, 11.556], [1.118, 8.105, 14.933], [7.42, 2.819, 6.686], [1.883, 1.278, 8.684], [4.574, 4.713, 13.38], [0.444, 3.66, 5.876], [4.423, 2.023, 8.302], [1.805, 4.212, 6.607], [0.62, 0.262, 8.683], [7.117, 10.175, 12.765], [3.784, 10.035, 8.006], [9.432, 7.019, 6.385], [6.34, 7.835, 6.852], [0.364, 6.726, 18.407], [9.647, 5.172, 9.922], [6.025, 7.484, 9.936], [2.498, 4.169, 14.996], [8.34, 2.939, 5.278], [7.462, 1.465, 7.619], [5.448, 8.278, 13.717], [3.732, 0.569, 10.397], [4.562, 3.871, 12.0], [8.611, 5.981, 10.891], [3.616, 5.294, 14.57], [3.541, 6.37, 7.03], [8.438, 3.956, 7.362], [7.851, 0.185, 10.201], [2.795, 9.296, 5.708], [7.668, 3.227, 11.374], [5.598, 9.187, 6.288], [9.583, 9.953, 12.076], [0.24, 7.899, 5.841], [10.415, 8.761, 11.313], [7.762, 3.168, 21.704], [6.272, 3.9, 16.567], [0.452, 3.924, 14.742], [8.845, 4.872, 20.075], [7.761, 10.169, 21.705], [3.923, 1.414, 22.201], [0.819, 2.292, 13.626], [1.258, 6.663, 23.296], [7.805, 1.416, 23.662], [10.29, 6.665, 21.903], [10.289, 3.165, 21.905], [7.514, 3.12, 19.595], [2.552, 4.914, 23.673], [1.258, 3.163, 23.297], [6.336, 4.72, 19.227], [6.066, 9.406, 19.108], [1.549, 0.662, 17.705], [7.805, 4.916, 23.66], [6.512, 3.163, 23.291], [4.016, 8.449, 19.883], [9.175, 4.914, 22.189], [2.427, 3.441, 19.67], [4.593, 5.259, 17.897], [7.914, 10.112, 19.534], [0.112, 1.414, 23.717], [0.603, 2.95, 18.892], [1.475, 8.789, 19.257], [5.366, 1.413, 23.722], [9.312, 10.272, 18.128], [8.601, 8.497, 15.763], [1.258, 10.163, 23.297], [0.111, 4.915, 23.719], [2.512, 6.667, 21.715], [9.171, 1.242, 15.892], [10.22, 4.84, 18.496], [6.086, 1.741, 19.213], [2.894, 2.132, 16.367], [10.288, 10.164, 21.906], [0.926, 2.682, 16.32], [1.186, 5.031, 19.957], [5.036, 10.164, 21.91], [6.512, 6.663, 23.29], [2.553, 1.417, 23.674], [5.365, 8.413, 23.722], [8.102, 4.778, 16.266], [9.175, 1.414, 22.189], [2.388, 0.85, 14.814], [2.51, 3.168, 21.714], [7.763, 6.668, 21.704], [7.499, 6.453, 19.57], [3.376, 3.582, 17.852], [2.553, 8.416, 23.671], [3.925, 8.414, 22.2], [8.56, 8.282, 19.988], [2.066, 6.857, 19.59], [5.365, 4.914, 23.722], [7.804, 8.415, 23.659], [4.659, 2.478, 15.516], [2.914, 9.984, 18.638], [10.199, 1.59, 17.604], [0.111, 8.413, 23.719], [5.036, 3.164, 21.91], [8.683, 3.278, 17.908], [6.512, 10.163, 23.291], [9.176, 8.414, 22.189], [8.784, 3.371, 14.905], [3.76, 1.568, 19.956], [5.683, 7.094, 18.796], [5.037, 6.663, 21.908], [3.923, 4.913, 22.201], [2.51, 10.17, 21.715], [3.755, 4.939, 20.064], [8.735, 1.451, 20.052], [3.197, 9.079, 16.986], [6.948, 1.927, 15.382], [4.424, 5.749, 15.891], [5.933, 2.761, 15.807], [0.37, 5.706, 13.709], [4.265, 1.019, 17.77], [4.764, 1.49, 18.952], [4.526, 10.342, 12.69], [1.026, 8.057, 12.324], [3.488, 8.967, 14.748], [7.627, 6.31, 15.0], [0.185, 8.544, 17.076], [10.156, 4.977, 16.407], [8.067, 7.464, 15.328], [3.09, 6.472, 18.021], [8.313, 2.111, 15.354], [5.255, 8.326, 19.246], [8.325, 6.081, 17.826], [1.689, 1.273, 13.675]]}, "structure_after_r2SCAN": {"cell_angstrom": [10.5, 10.5, 29.0], "elements": "O O O O O O Si O Si Si Si O O O O O Si Si Si O O O O O O Si Si Si O O O Si O O O O Si O O O O Si O O O O Si Si O O Si Si O O Si O O O O O Si Si Si Si O O O Si O O O Si O O Hf O O Hf O Hf O O O Hf O Hf O O O O Hf O Hf Hf Hf Hf O O O O O O Hf O O O Hf O Hf O O O O Hf O O Hf Hf O O O Hf O O Hf O Hf O O O Hf Hf O O O Hf Hf O O O O Hf O O O O O O B O O B O O La O La O B O B B O B", "tags": "10111001101101000101001001100010000101111001000010001111001111100101010121112212222122111221211121121122211112112222121221122112211122122111222111111111111111111111", "positions_angstrom": [[7.981, 2.757, 9.794], [5.072, 6.774, 6.575], [4.417, 7.014, 10.016], [8.325, 4.689, 11.821], [9.28, 7.506, 11.054], [7.881, 7.636, 6.238], [1.552, 8.604, 6.58], [5.955, 8.653, 11.082], [3.268, 5.841, 9.791], [4.148, 9.952, 6.413], [8.076, 0.389, 11.789], [2.813, 6.767, 13.398], [2.979, 3.093, 6.482], [3.923, 2.401, 12.256], [3.766, 5.393, 8.305], [9.77, 1.144, 8.67], [4.413, 2.364, 6.714], [5.645, 9.315, 12.556], [8.202, 1.289, 9.074], [3.613, 4.595, 10.782], [1.189, 4.68, 8.064], [5.832, 3.13, 6.406], [1.848, 0.856, 12.193], [2.469, 7.542, 7.445], [9.342, 5.638, 5.517], [1.22, 7.291, 13.376], [3.444, 0.892, 11.909], [9.357, 4.074, 5.964], [6.7, 7.83, 8.43], [0.802, 9.751, 7.444], [1.643, 6.237, 9.83], [0.252, 5.694, 8.925], [4.373, 0.968, 5.866], [9.897, 6.681, 7.925], [2.63, 5.498, 5.982], [7.051, 6.341, 10.413], [3.447, 0.871, 8.867], [8.219, 1.983, 12.168], [0.393, 9.653, 9.934], [6.067, 3.508, 11.392], [1.199, 8.234, 14.7], [7.42, 2.819, 6.686], [1.883, 1.278, 8.684], [4.614, 4.815, 13.153], [0.444, 3.66, 5.876], [4.423, 2.023, 8.302], [1.805, 4.212, 6.607], [0.62, 0.262, 8.683], [6.84, 10.411, 12.685], [3.784, 10.035, 8.006], [9.432, 7.019, 6.385], [6.34, 7.835, 6.852], [0.25, 7.368, 17.726], [9.634, 5.198, 9.914], [5.991, 7.49, 9.945], [2.38, 4.396, 14.593], [8.34, 2.939, 5.278], [7.462, 1.465, 7.619], [5.545, 8.416, 13.871], [3.789, 0.57, 10.378], [4.563, 3.832, 11.859], [8.579, 6.015, 10.851], [3.533, 5.47, 14.155], [3.541, 6.37, 7.03], [8.438, 3.956, 7.362], [7.741, 0.208, 10.169], [2.795, 9.296, 5.708], [7.666, 3.271, 11.301], [5.598, 9.187, 6.288], [9.386, 9.967, 12.051], [0.24, 7.899, 5.841], [10.266, 8.857, 11.22], [7.484, 3.813, 21.17], [6.143, 4.377, 16.049], [0.255, 4.204, 14.333], [8.568, 5.524, 19.552], [7.483, 10.814, 21.171], [3.645, 2.06, 21.668], [0.603, 2.592, 13.228], [0.98, 7.309, 22.763], [7.527, 2.062, 23.128], [10.012, 7.311, 21.369], [10.011, 3.81, 21.371], [7.228, 3.74, 19.063], [2.274, 5.559, 23.139], [0.98, 3.809, 22.763], [6.076, 5.36, 18.739], [5.712, 10.074, 18.596], [0.975, 1.194, 17.761], [7.527, 5.561, 23.126], [6.234, 3.808, 22.757], [3.744, 9.01, 19.418], [8.897, 5.56, 21.655], [2.089, 4.055, 19.141], [4.368, 5.733, 17.506], [7.575, 10.742, 18.997], [-0.166, 2.059, 23.183], [0.276, 3.661, 18.421], [1.112, 9.298, 19.197], [5.087, 2.058, 23.189], [8.874, 10.851, 17.568], [8.621, 8.969, 15.046], [0.98, 10.808, 22.763], [-0.167, 5.56, 23.185], [2.233, 7.313, 21.182], [9.047, 1.714, 15.402], [9.968, 5.546, 17.968], [5.75, 2.391, 18.67], [2.738, 2.549, 15.872], [10.01, 10.809, 21.372], [0.745, 3.083, 15.978], [0.945, 5.717, 19.421], [4.758, 10.809, 21.376], [6.234, 7.308, 22.756], [2.274, 2.062, 23.14], [5.087, 9.058, 23.188], [7.919, 5.302, 15.703], [8.897, 2.06, 21.656], [2.135, 1.224, 14.504], [2.232, 3.814, 21.18], [7.484, 7.313, 21.17], [7.27, 7.113, 19.008], [3.15, 4.095, 17.407], [2.275, 9.062, 23.137], [3.646, 9.059, 21.666], [8.248, 8.922, 19.453], [1.886, 7.472, 19.018], [5.087, 5.559, 23.188], [7.526, 9.061, 23.125], [4.531, 2.88, 15.156], [2.4, 10.66, 18.597], [9.834, 2.211, 17.229], [-0.167, 9.058, 23.185], [4.758, 3.809, 21.376], [8.399, 3.87, 17.422], [6.234, 10.808, 22.758], [8.898, 9.059, 21.655], [8.59, 3.818, 14.439], [3.456, 2.169, 19.491], [5.458, 7.754, 18.278], [4.758, 7.308, 21.374], [3.645, 5.559, 21.667], [2.232, 10.815, 21.181], [3.474, 5.576, 19.512], [8.466, 2.08, 19.497], [2.45, 9.706, 16.88], [6.792, 2.344, 14.93], [4.24, 6.145, 15.464], [5.806, 3.2, 15.358], [0.314, 5.97, 13.349], [3.875, 1.466, 17.361], [4.44, 2.043, 18.454], [4.211, 10.177, 12.683], [0.987, 8.284, 12.118], [3.582, 8.612, 15.134], [7.684, 6.764, 14.311], [0.081, 9.318, 16.531], [9.954, 5.386, 15.936], [8.024, 7.958, 14.63], [3.011, 7.124, 17.431], [8.149, 2.545, 14.866], [4.965, 8.959, 18.743], [8.09, 6.656, 17.27], [1.471, 1.565, 13.328]]}, "run_times": ["melt and quench of 2 cells with the learned potential PET-MAD, 64 runs (164 atoms): 2,804 to 8,060 s each on 4 vCPUs (AMD EPYC, Intel Xeon).", "r²SCAN relaxation, 128 runs (164 atoms): 140 to 1,223 s each on 16 vCPUs (AMD EPYC, Intel Xeon).", "HSE06 single point, 4 runs (164 atoms): 433 to 554 s each on 16 vCPUs (AMD EPYC)."]}